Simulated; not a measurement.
{"formula": "Cs2PuCl4F2", "space_group": "C2/m", "property": "Bader charges", "method": {"name": "r²SCAN+U (U = 1 eV on Pu), with Bader's analysis of the density", "program": "our DFT code", "known_error": "In our tests on over 100 crystals, our DFT code's and VASP's mean charges of an element differed by 0.01 e in the median, and by about 0.3 e at most, in perchlorates, where our DFT code's match a calculation with all the electrons."}, "notes": ["A Bader charge is not an oxidation state: in a salt it's usually smaller, and in an alloy it also counts how the atoms share the space.", "Our own script averages the atoms' charges, and gives any maximum of the density on a bond between two like atoms of a non-metal or metalloid to those atoms.", "The values leave out spin–orbit coupling.", "The remaining notes are on the crystal's structure and ground state.", "With spin–orbit coupling a gap in r²SCAN+U is usually too narrow, so it needn't be nearer the real one than the gap without.", "r²SCAN+U can choose the wrong magnetic order, or give one to a crystal that really has none."], "caution": "The crystal's structure or ground state is in some doubt; see the notes after the results.", "structure": {"cell": {"a": 12.047, "b": 7.739, "c": 5.885, "beta": 99.99}, "sites": [["Cs", "4i", 0.3332, 0, 0.6755], ["Pu", "2a", 0, 0, 0], ["Cl", "8j", 0.0976, 0.251, 0.8015], ["F", "4i", 0.1379, 0, 0.2711]], "relaxed_in": "r²SCAN+U (U = 1 eV on Pu)", "starting_structure": "a calculated one, made by putting other elements into a structure from the Materials Project or the Crystallography Open Database and relaxing it with the learned potential PET-OMat"}, "values": {"mean_charges_e": {"Cs": 0.9, "Pu": 2.46, "Cl": -0.71, "F": -0.71}, "mean_basin_volumes_Å3": {"Cs": 38.3, "Pu": 17.5, "Cl": 34.3, "F": 19.2}}, "ground_state": {"method": "r²SCAN+U", "program": "our DFT code", "energy_above_hull_meV_per_atom": 28, "magnetic_order": "ferromagnetic", "kind_of_order_is_decided_in_this_method": false}, "notes_on_the_results": {"notes": ["The remaining notes are on the crystal's structure and ground state.", "The ground state's moments on plutonium are the spins alone, without the orbital moments that spin–orbit coupling brings. The real moments on plutonium, and their order, may be quite different, or they may vanish.", "The magnetic order is undecided, since the lowest states are too close to rank with confidence."]}, "run_times": {"this_property": ["Our DFT code, r²SCAN+U single point with Bader charges (9 atoms, 144 k-points, spin-polarised): 40 s on 16 vCPUs (Intel Xeon)."]}}